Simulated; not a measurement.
{"formula": "C7H14ClN10NdO6", "space_group": "P-1", "property": "point defect", "of": {"defect": "H vacancy", "site": ["H", "2i", 0.4773, 0.3448, 0.7399]}, "method": {"name": "DD-RSH-CAM supercell at one k-point, with the atoms held where r²SCAN+rVV10 left them after a search in PBEsol, and corrected for its size", "program": "VASP 6.6.1, with our DFT code for the band gap and the permittivities, and pydefect 0.10.1 for the correction"}, "notes": ["Only the nearest neighbours are listed, so longer bonds may be left out.", "The remaining notes are on the crystal's structure and ground state.", "Nd is calculated as trivalent, with its 4f electrons held in the core, so their moment and levels are left out. Its PAW file is pslibrary's, regenerated with an added f projector that was set by agreement with VASP.", "The gap in r²SCAN+rVV10 is usually too narrow, but the 4f levels that are left out, above all Pr's and Tb's, can really lie inside a wide gap, and make the real one narrower still."], "caution": "Some of these results are doubtful; see the notes after them.", "structure": {"cell": {"a": 8.862, "b": 10.005, "c": 9.76, "alpha": 65.53, "beta": 71.71, "gamma": 85.7}, "sites": [["Nd", "2i", 0.1107, 0.0616, 0.1723], ["C", "2i", 0.0838, 0.7952, 0.5473], ["C", "2i", 0.1251, 0.7755, 0.0349], ["C", "2i", 0.1676, 0.6658, 0.6383], ["C", "2i", 0.2425, 0.6685, 0.0993], ["C", "2i", 0.2985, 0.0325, 0.588], ["C", "2i", 0.3255, 0.5613, 0.4443], ["C", "2i", 0.373, 0.5511, 0.9092], ["O", "2i", -0.0128, 0.8549, 0.626], ["O", "2i", 0.0762, 0.7643, 0.9325], ["O", "2i", 0.0851, 0.8703, 0.0907], ["O", "2i", 0.1222, 0.8346, 0.4005], ["O", "2i", 0.1629, 0.0695, 0.69], ["O", "2i", 0.2748, 0.1346, 0.8924], ["N", "2i", 0.1149, 0.4321, 0.6356], ["N", "2i", 0.19, 0.4206, 0.1313], ["N", "2i", 0.1807, 0.3612, 0.551], ["N", "2i", 0.2052, 0.559, 0.5712], ["N", "2i", 0.2401, 0.3437, 0.0503], ["N", "2i", 0.2726, 0.5523, 0.0453], ["N", "2i", 0.3107, 0.4358, 0.4312], ["N", "2i", 0.3542, 0.4189, 0.9115], ["N", "2i", 0.4419, 0.6683, 0.3542], ["N", "2i", 0.4697, 0.6647, 0.7911], ["H", "2i", 0.0942, 0.6103, 0.7609], ["H", "2i", 0.1506, 0.1773, 0.6327], ["H", "2i", 0.1925, 0.6179, 0.2276], ["H", "2i", 0.2238, 0.1088, 0.8299], ["H", "2i", 0.279, 0.7089, 0.6357], ["H", "2i", 0.2736, 0.0405, 0.4823], ["H", "2i", 0.3547, 0.7294, 0.0674], ["H", "2i", 0.3249, 0.9206, 0.6548], ["H", "2i", 0.3723, 0.0816, 0.8862], ["H", "2i", 0.4013, 0.1066, 0.5539], ["H", "2i", 0.4117, 0.7731, 0.3341], ["H", "2i", 0.4435, 0.3618, 0.2907], ["H", "2i", 0.4978, 0.7485, 0.8139], ["H", "2i", 0.4773, 0.3448, 0.7399], ["Cl", "2i", 0.4305, 0.043, 0.177]], "relaxed_in": "r²SCAN+rVV10", "starting_structure": "a measured one from the Crystallography Open Database"}, "values": {"host_band_gap_eV": 7.48, "stable_charges": [1, 0, -1], "transition_levels": [{"charges": "+1/0", "above_valence_band_eV": 0.12, "below_conduction_band_eV": 7.36}, {"charges": "0/-1", "above_valence_band_eV": 3.38, "below_conduction_band_eV": 4.1}]}, "ground_state": {"method": "r²SCAN+rVV10", "program": "our DFT code", "energy_above_hull_meV_per_atom": 209, "magnetic_order_without_4f_moments": "none"}, "notes_on_the_results": {"notes": ["Charges from +3 to −1 were calculated, in a supercell of 78 atoms whose images lie 8.9 Å apart. There, at one mean-value k-point, away from Γ, VASP relaxed 13 defect structures with PBEsol, and then, with r²SCAN+rVV10, the best at each charge that the defect held. A relaxation stops, often at its first step in the second functional, once it is predicted to gain under 4 meV more in the first or 8 meV in the second, and that gain is counted. One that runs out of steps may have up to 50 meV left. The size correction (after Kumagai and Oba) uses a static permittivity of 4.1 to 5.4 by axis. Of two sites it is on the one that is lowest at a charge of +1, by 0.00 eV in PBEsol. Its other charges were started only there, and on another site its levels may differ. Of the 14 sites that H has, only three were calculated.", "VASP then ran DD-RSH-CAM on three of the defect's structures and on the perfect cell, with the atoms held. Those are the states that were stable in r²SCAN or might become so, and the hybrid hasn't tested any other charge. The valence-band top is the perfect cell's highest level, moved by r²SCAN's step from its k-point to the true top, and the gap of 7.5 eV is DD-RSH-CAM's by our DFT code. The 4f electrons of Nd are held in the core, so any band edge, level or trapping that they would bring is left out. DD-RSH-CAM's share of exact exchange falls from 100% at short range to 36% at long range, which is the inverse of the crystal's electronic permittivity, and is half way between at 0.4 Å.", "As the Fermi level rises through the gap, the defect's charge goes from +1 to 0, then −1. (+1/0) lies 0.12 eV above the valence-band top and 7.36 eV below the conduction-band bottom. (0/−1) lies 3.38 eV above the valence-band top and 4.10 eV below the conduction-band bottom.", "Counting from the valence-band top, the study from r²SCAN+rVV10's energies, in HSE06's gap of 5.3 eV, has (+1/0) at 0.02 eV; (0/−1) at 2.05 eV. That puts (+1/0) 5.31 eV and (0/−1) 3.28 eV below HSE06's conduction-band bottom. Not all of that study's levels are settled.", "At a charge of +1, one H atom nearby moves 1.5 Å, to lie between two empty sites, and then has 1 O at 0.97 Å, while one other H atom moves 0.8 Å. At a charge of 0, with one unpaired electron and 59% of the atoms' spin on two N, one H atom nearby moves 1.5 Å, to lie between two empty sites, and then has 1 O at 0.98 Å. At a charge of −1, one H atom nearby moves 1.5 Å, to lie between two empty sites, and then has 1 O at 1.01 Å.", "At a charge of +1, DD-RSH-CAM leaves a force of 2.3 eV/Å, net of any in the perfect cell, on an atom, so that state might gain up to some tenths of an eV by relaxing.", "It didn't settle on every site, so a lower one may have been missed.", "In the study in r²SCAN, the last hole at a charge of +1 is bound hardly more deeply, if at all, than one that traps itself in the perfect crystal, which gains 0.83 eV with its self-interaction avoided. So it may belong or pass to the host, and that charge may not be stable. In our tests on nine oxides of Zn, Cd or main-group metals, DD-RSH-CAM's gap was always wider than the measured one, by 0.7 eV on average. So this gap may be too wide, and levels may lie nearer one edge or both than is given."], "on_the_method": {"known_error": "This sort of defect wasn't checked systematically, but donors' levels deeper than 0.1 eV were 0.4 eV from measured ones on average, and anion vacancies' 0.2 eV."}}, "run_times": {"this_property": ["Our DFT code, r²SCAN DFPT permittivity and Born charges with their ground state (78 atoms, 18 k-points): 7.7 min on 16 vCPUs (AMD EPYC).", "Our DFT code, RPA@r²SCAN dielectric matrix at one q-point with its ground state (78 atoms, 1 k-point, 3,113 empty bands, 100 eV screening cutoff): 1.8 min on 16 vCPUs (AMD EPYC).", "Our DFT code, DD-RSH-CAM single point (78 atoms, 8 k-points): 6.2 min on 32 vCPUs (Intel Xeon).", "Our DFT code, DD-RSH-CAM's screened stand-in single point with band energies (78 atoms, 8 k-points, bands at 3 k-points): 5.7 min on 32 vCPUs (Intel Xeon).", "Our DFT code, r²SCAN single point, 2 runs (78 atoms): 15 s (18 k-points) and 33 s (60 k-points) on 16 vCPUs (AMD EPYC).", "Our DFT code, r²SCAN single point with band energies, 3 runs (78 atoms): from 20 s (36 k-points, bands at 4 k-points) to 37 s (18 k-points, bands at 53 k-points) on 16 vCPUs (AMD EPYC), summing to 87 s.", "Our DFT code, HSE06 single point with band energies (78 atoms, 8 k-points, bands at 3 k-points): 4.0 min on 32 vCPUs (AMD EPYC).", "Our DFT code, r²SCAN DFPT Γ-point phonons, permittivity and Born charges with their ground state (78 atoms, 18 k-points): 2.8 h on 16 vCPUs (AMD EPYC).", "pydefect, finite-size charge corrections, 15 runs: 2 to 4 s each on 4 vCPUs, summing to 41 s.", "Its runs, timed or not, include those on the perfect crystal, and the semilocal search for the defect's structures."]}}